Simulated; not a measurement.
{"formula": "C4H9CuNO3", "space_group": "P2_1/c", "property": "refractive index and optical absorption", "method": {"name": "r²SCAN+rVV10 by independent particles, moved to HSE06's gap, without excitons, local fields, phonons or spin–orbit coupling", "program": "dft", "known_error": "We have no test on magnets, and in our tests on 54 other crystals with direct gaps over 1.2 eV, it missed the refractive index measured below the gap by 3% on average."}, "notes": ["The onsets share the error of HSE06's gap. In our tests on nine magnetic oxides of copper, HSE06's gap was always wider than the measured one, by 1.4 eV on average.", "Coordinates of k are in the reciprocal axes of the conventional cell.", "The remaining notes are on the crystal's structure and ground state.", "r²SCAN binds monovalent Cu in oxides too weakly against divalent Cu and the metal, by about 0.1 eV for each Cu atom in our test against measurement. So it makes Cu₂O unstable against CuO and Cu, though the real one is stable.", "Without a U, the gap in r²SCAN+rVV10 of a compound with moments on an open d shell can be several times too narrow.", "r²SCAN+rVV10 can choose the wrong magnetic order, or give one to a crystal that really has none."], "caution": "Some of these results are doubtful; see the notes after them.", "values": {"refractive_index_at_long_wavelengths": 1.64, "electronic_permittivity": 2.7, "refractive_index_at_589_nm": 1.66, "refractive_index_at_589_nm_by_polarisation": {"along b": 1.65, "at 37° from a": 1.65, "at 27° from c": 1.7}, "birefringence_at_long_wavelengths": 0.044, "birefringence_at_589_nm": 0.049, "abbe_number": 38, "onset_of_direct_absorption_at_1_per_μm_eV": 4.14, "onset_above_band_gap_eV": 0.02, "onset_of_direct_absorption_at_10_per_μm_eV": 4.14, "direct_absorption_at_589_nm_per_μm": 0, "efficiency_of_an_ideal_solar_cell_0.5_μm_thick_by_direct_absorption_percent": 0.0}, "structure": {"cell": {"a": 8.288, "b": 8.62, "c": 8.318, "beta": 99.54}, "sites": [["N", "4e", 0.1843, 0.1136, 0.3506], ["H", "4e", 0.1589, 0.2288, 0.3616], ["H", "4e", 0.1648, 0.0644, 0.4581], ["H", "4e", 0.26, 0.6954, 0.0579], ["H", "4e", 0.3411, 0.2291, 0.6495], ["H", "4e", 0.3445, 0.5696, 0.5468], ["H", "4e", 0.3507, 0.0872, 0.9114], ["H", "4e", 0.3812, 0.5333, 0.8386], ["H", "4e", 0.438, 0.149, 0.4283], ["H", "4e", 0.4818, 0.6543, 0.3339], ["Cu", "4e", 0.0151, 0.027, 0.1787], ["C", "4e", 0.1877, 0.6714, 0.1558], ["C", "4e", 0.3061, 0.0518, 0.0233], ["C", "4e", 0.3557, 0.0911, 0.3297], ["C", "4e", 0.3861, 0.1513, 0.1659], ["O", "4e", 0.1348, 0.0651, -0.001], ["O", "4e", 0.1427, 0.5302, 0.1651], ["O", "4e", 0.1551, 0.722, 0.745]], "relaxed_in": "r²SCAN+rVV10", "starting_structure": "a measured one from the Crystallography Open Database"}, "ground_state": {"method": "r²SCAN+rVV10", "program": "dft", "energy_above_hull_meV_per_atom": 170, "magnetic_order": "antiferromagnetic"}, "notes_on_the_results": {"notes": ["Every transition is moved up by 2.28 eV, which makes the least direct gap 4.14 eV, as in HSE06. The band gap in HSE06 is 4.12 eV, and without phonons nothing is absorbed between the two.", "The transition across r²SCAN+rVV10's least direct gap, at the zone-boundary point k = (0.5, 0, 0), is forbidden or nearly so: its Kane energy 2|p|²/m is under 0.01 eV. No transition at that point up to 3.0 eV higher has a mean Kane energy of 1 eV. But absorption is strong just above that gap, so the transition across the least direct gap doesn't describe the edge.", "The polarisations' onsets lie close together: their spread, from where one reaches 1 per μm to where all do, is 0.01 eV.", "Up to 11 eV, the mean ε₂, smoothed by 0.1 eV, has 7 peaks, of which the lowest in energy and the most prominent are 0.67 at 5.2 eV, 0.98 at 5.7 eV, 1.4 at 6.5 eV and 1.7 at 9.4 eV.", "The shift exceeds the gap that it corrects, so the strength of the absorption near the edge is uncertain. Where that absorption is strong, the index is uncertain too, even at long wavelengths. In a magnet one shift for all transitions is crude, and those within an ion's own shell, which colour many such crystals, are missing. Local fields would lower the index and the absorption most for light polarised perpendicular to its layers. In our tests on four layered semiconductors, that index less the one within the layers was 0.2 to 0.6 too high, so a large birefringence may be half the real one, and a small one many times too small or of the wrong sign."]}, "run_times": {"this_property": ["HSE06 single point with band energies (72 atoms, 16 k-points, bands at 5 k-points, spin-polarised): 94 s on 32 vCPUs (AMD EPYC).", "r²SCAN+rVV10 single point with independent-particle optics (72 atoms, 72 k-points, 36-point k-mesh for the optics, 289 bands, k·p interpolation between the k-points, spin-polarised): 2.7 min on 16 vCPUs (AMD EPYC).", "r²SCAN+rVV10 single point with independent-particle optics (72 atoms, 72 k-points, 1 k-point for the optics, 90 empty bands, spin-polarised): 4.0 min on 16 vCPUs (AMD EPYC).", "Together these used 2.6 vCPU-hours."]}}